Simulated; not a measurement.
{"film": "amorphous InGaZnO₄ of low density (4.75 g/cm³)", "defect": "one H in an oxygen vacancy", "method": "Plane-wave PAW DFT in VASP 6.6.1, with the potentials In_d, Ga_d_GW, Zn, O and H, at 450 eV, in a periodic amorphous cell of about 72 metal atoms, made self-consistent at the one k-point (¼, ¼, ¼). Each run begins with a rough one in PBEsol, which in a charged cell gives a BRMIX warning, as it starts from neutral atoms. Every run is a single point at a structure that r²SCAN relaxed in our DFT code, in a cell that a learned potential had quenched. A defect's structure is a minimum from a search about one site. It needn't be the lowest there, nor its charge the stable one. The cell has one defect for about 100 O, and a uniform background cancels any charge. Its O are matched to the perfect film's by the least movement, which also names any vacant site, and a distance from the defect is from the nearest of that site and its H. r²SCAN and LAK are meta-GGAs, and HSE06 is a screened hybrid. A hyperfine coupling, as ESR or ENDOR sees it, is between the cell's one unpaired electron and a nucleus, with the atoms at rest, scalar relativity and no spin–orbit coupling. It has an isotropic (Fermi contact) part and a dipolar one, and its principal values include both. The core's polarisation is included for O, and left out for the metals. The nuclear g-factors are 5.586 for ¹H, −0.758 for ¹⁷O, 1.231 for ¹¹⁵In, 1.344 for ⁶⁹Ga and 0.350 for ⁶⁷Zn, from PySCF's table. An atom's spin is that within its own sphere, so the atoms' spins add up to less than one, and H's small sphere holds only about 37% of a neutral H atom's. The spread is the share of the atoms over which the spin lies, by the participation ratio of their spins' sizes. The pattern's standard deviation is that in field of all the ESR lines together, resolved splittings included, from the couplings of all the cell's In, Ga and H, taken as those isotopes, over all directions, at a g of 2 and in a much greater field. It isn't one line's width, and where one nucleus gives most of it, ESR may see separate lines. In, Ga and Zn count as bonded to O within 2.65, 2.35 and 2.5 Å, and to H within 2.45, 2.2 and 2.25, and H to O within 1.3.", "film's_making": "The film is modelled by 8 cubic, periodic and stoichiometric cells of 168 atoms, with no surface and no hydrogen of their own. A learned potential cooled each from a melt, at 10 K/ps from 1,900 to 700 K, in a swollen box that it then released, which left it less dense, with wider voids. r²SCAN relaxed the cells to zero pressure, though a cube keeps a shear stress of about 1 GPa, and aged them: it put a vacancy (neutral, and +2) or a proton at each O, or a hydride beside each metal atom, relaxed, undid that and relaxed again, and kept any form that was over 0.04 eV lower with no O–O or metal–metal bond. A wider search can still find lower ones. A sputtered or ALD film isn't made so, and its structure may differ.", "known_errors": "Such a form is almost never the stable one, and many sites have none. Of about 2,100, 99% lay over the mean of the two neighbouring charges in HSE06, and a neutral H atom by 1.7 to 3.2 eV. In eight small radicals in r²SCAN, each element's largest principal values were on average within 3% of those of PySCF with all electrons. In another, whose spin lies in a p orbital of O, r²SCAN's isotropic part there was 50% too large, and HSE06's 4%. At a Zn with spin in its d shell, the core's term that is left out can exceed the isotropic coupling. In six defects' cells in r²SCAN, four k-points moved the largest isotropic coupling by at most 3%, though in three the gap closed, so a larger cell, which wasn't tried, might not hold the electron so. LAK's and HSE06's values are at r²SCAN's structure, and would differ at their own. No second code has repeated a film.", "lab_check": "Against the largest principal values at ten nuclei, of interstitial Zn in ZnSe, H in CaF₂, muonium in MgO and the radicals ZnH, GaO and InO, HSE06's median miss was 5%, with eight within 30%, which passes our bars of 15% and three quarters. r²SCAN's was 5%, and LAK's 6%. But the only Ga and In among them, in GaO and InO, were 46 and 68% too small in HSE06, 30 and 44% in r²SCAN, and 10 and 12% in LAK. We found no measured coupling of a vacancy, or in a film.", "series": "Hyperfine couplings: single H atoms in oxygen vacancies in amorphous InGaZnO₄ of low density (4.75 g/cm³)", "cell": {"name": "cell 4, site 149", "atoms_with_no_defect": "In24 Ga24 Zn24 O96", "side_Å": 13.71, "film's_density_g/cm³": 4.75}, "charge": "0", "hydrogen_is": "H on metal", "metals_about_the_vacant_site_in_the_perfect_film": "InGaZn", "atoms_within_4_Å_of_the_defect_or_described_below,_by_their_numbers_in_this_cell,_xyz_in_Å": "the vacant site: 0.73 0.03 0.14; H 167: 0.00 0.00 0.00; Ga 35: -0.08 -0.50 -1.55; Zn 61: 0.14 0.72 1.59; O 111: 1.51 -0.99 -2.29; O 152: 0.80 -2.65 0.91; In 17: 3.38 -0.07 1.09; O 142: -1.00 0.60 -2.62; O 107: -1.18 -2.05 -1.79; O 133: -1.41 -0.07 2.62; O 143: -0.12 2.59 1.74; Ga 41: 3.22 -0.89 -1.69; O 126: 3.89 0.67 -0.91; O 104: 3.53 -1.95 -0.14; O 114: 0.98 0.90 3.51; Zn 57: -0.45 -3.49 -0.34; O 166: 2.57 -1.14 2.96; In 11: -3.01 -1.80 -0.75; O 85: -3.63 -0.42 0.69; O 73: -1.33 3.34 -1.11; In 20: 0.84 -2.65 2.93; Ga 31: -3.14 0.47 2.29; Zn 70: -1.24 2.48 -2.80; In 14: -1.80 3.41 0.90; Zn 56: 2.29 -3.61 0.07; In 3: 5.36 1.13 -2.40; In 1: 3.04 0.58 4.17", "about_this_form": ["A wider search in r²SCAN has since found a lower form at this site and charge.", "In r²SCAN this form's highest filled level lies over the conduction edge or within 0.3 eV of it, so in a larger cell the band may take its electrons."], "electrons": "one more than O²⁻, OH⁻, H⁻ and H₂ need", "spin's_spread": {"r²SCAN": 0.045, "LAK": 0.045, "HSE06": 0.034}, "atom_with_the_most_spin_in_its_sphere": {"r²SCAN": "In 17", "LAK": "In 17", "HSE06": "In 17"}, "nuclei,_which_are_any_H_and_the_atoms_with_the_most_spin_or_contact_density": [{"nucleus": "¹H of atom 167", "neighbours_(and_how_many_O_each_metal_has)": "Ga at 1.64 Å (3 O), Zn at 1.75 Å (3 O); nearest O at 2.87 and 2.92 Å", "spin_in_s,_p_and_d": {"r²SCAN": "0.006 0.001 0.000", "LAK": "0.006 0.001 0.000", "HSE06": "0.005 0.001 0.000"}, "isotropic_coupling_MHz": {"r²SCAN": 22.2, "LAK": 25.2, "HSE06": 18.3}, "principal_values_MHz": {"r²SCAN": [17.9, 19.3, 29.4], "LAK": [20.9, 22.4, 32.5], "HSE06": [13.8, 15.3, 25.9]}}, {"nucleus": "¹¹⁵In of atom 17", "neighbours": "O at 2.08, 2.20, 2.25 and 2.30 Å; nearest metal Ga at 2.91 Å", "from_the_defect_Å": 2.83, "in_the_perfect_film": "O at 2.10, 2.12, 2.14, 2.17 and 2.21 Å; nearest metal Ga at 3.04 Å", "moved_from_there_Å": 1.27, "spin_in_s,_p_and_d": {"r²SCAN": "0.135 0.057 0.008", "LAK": "0.141 0.061 0.005", "HSE06": "0.166 0.058 0.010"}, "isotropic_coupling_MHz": {"r²SCAN": 4287, "LAK": 4222, "HSE06": 4783}, "principal_values_MHz": {"r²SCAN": [4222, 4229, 4412], "LAK": [4151, 4158, 4358], "HSE06": [4712, 4718, 4920]}}, {"nucleus": "¹⁷O of atom 166", "neighbours_(and_how_many_O_each_metal_has)": "Ga at 1.86 Å (4 O), In at 2.15 Å (5 O), In at 2.30 Å (5 O), In at 2.30 Å (4 O)", "from_the_defect_Å": 3.57, "in_the_perfect_film": "Ga at 1.87 Å (4 O), In at 2.14 Å (5 O), In at 2.17 Å (5 O), In at 2.25 Å (5 O)", "moved_from_there_Å": 0.38, "spin_in_s,_p_and_d": {"r²SCAN": "0.008 0.036 0.000", "LAK": "0.008 0.037 0.000", "HSE06": "0.009 0.036 0.000"}, "isotropic_coupling_MHz": {"r²SCAN": -75.5, "LAK": -74.9, "HSE06": -83.3}, "principal_values_MHz": {"r²SCAN": [-67.9, -68.5, -90.1], "LAK": [-67.8, -68.1, -88.8], "HSE06": [-75.2, -75.8, -98.7]}}, {"nucleus": "¹⁷O of atom 126", "neighbours_(and_how_many_O_each_metal_has)": "Ga at 1.87 Å (4 O), In at 2.14 Å (5 O), In at 2.20 Å (4 O)", "from_the_defect_Å": 3.39, "in_the_perfect_film": "Ga at 1.87 Å (4 O), Zn at 1.96 Å (3 O), In at 2.12 Å (5 O)", "moved_from_there_Å": 0.41, "spin_in_s,_p_and_d": {"r²SCAN": "0.009 0.032 0.000", "LAK": "0.009 0.037 0.000", "HSE06": "0.010 0.032 0.000"}, "isotropic_coupling_MHz": {"r²SCAN": -84, "LAK": -86, "HSE06": -91}, "principal_values_MHz": {"r²SCAN": [-77, -78, -97], "LAK": [-79, -80, -99], "HSE06": [-84, -85, -105]}}, {"nucleus": "⁶⁷Zn of atom 61", "neighbours": "O at 1.89, 2.02 and 2.11 Å; H at 1.75 Å; nearest metal Ga at 2.82 Å", "from_the_defect_Å": 1.71, "in_the_perfect_film": "O at 1.87, 1.88, 1.99 and 2.14 Å; nearest metal Ga at 2.83 Å", "moved_from_there_Å": 0.37, "spin_in_s,_p_and_d": {"r²SCAN": "0.016 0.014 0.005", "LAK": "0.014 0.013 0.006", "HSE06": "0.016 0.015 0.004"}, "isotropic_coupling_MHz": {"r²SCAN": 74.1, "LAK": 63.8, "HSE06": 71.2}, "principal_values_MHz": {"r²SCAN": [70.5, 71.4, 80.3], "LAK": [60.0, 60.9, 70.7], "HSE06": [67.6, 68.4, 77.7]}}, {"nucleus": "¹¹⁵In of atom 3", "neighbours": "O at 2.11, 2.12, 2.14, 2.14 and 2.36 Å; nearest metal Ga at 3.03 Å", "from_the_defect_Å": 5.39, "in_the_perfect_film": "O at 2.12, 2.12, 2.12, 2.12 and 2.31 Å; nearest metal Ga at 3.02 Å", "moved_from_there_Å": 0.34, "spin_in_s,_p_and_d": {"r²SCAN": "0.013 0.005 0.001", "LAK": "0.012 0.006 0.001", "HSE06": "0.013 0.006 0.001"}, "isotropic_coupling_MHz": {"r²SCAN": 390, "LAK": 330, "HSE06": 363}, "principal_values_MHz": {"r²SCAN": [384, 384, 402], "LAK": [324, 324, 343], "HSE06": [356, 356, 377]}}, {"nucleus": "¹¹⁵In of atom 1", "neighbours": "O at 2.09, 2.10, 2.15, 2.19 and 2.23 Å; nearest metal Ga at 2.99 Å", "from_the_defect_Å": 4.68, "in_the_perfect_film": "O at 2.08, 2.09, 2.14, 2.20 and 2.22 Å; nearest metal Ga at 3.01 Å", "moved_from_there_Å": 0.26, "spin_in_s,_p_and_d": {"r²SCAN": "0.008 0.000 0.000", "LAK": "0.007 -0.001 0.000", "HSE06": "0.008 0.000 0.000"}, "isotropic_coupling_MHz": {"r²SCAN": 240, "LAK": 198, "HSE06": 219}, "principal_values_MHz": {"r²SCAN": [239, 239, 242], "LAK": [197, 198, 200], "HSE06": [218, 218, 221]}}], "ESR_pattern's_standard_deviation_mT": {"whole": {"r²SCAN": 442.8, "LAK": 435.4, "HSE06": 493.0}, "without_the_nucleus_that_adds_most": {"r²SCAN": 49.9, "LAK": 41.9, "HSE06": 45.2}}, "run_times": ["r²SCAN single point with spin, and hyperfine couplings, in VASP (168 atoms): 2,742 s on 16 vCPUs (AMD EPYC).", "LAK single point with spin, and hyperfine couplings, in VASP (168 atoms): 2,972 s on 16 vCPUs (AMD EPYC).", "HSE06 single point with spin, and hyperfine couplings, in VASP (168 atoms): 4,704 s on 32 vCPUs (Intel Xeon)."]}